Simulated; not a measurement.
{"formula": "AgAu2PS4", "space_group": "I222", "property": "one free layer's structure and bands, and the energy to peel it off the crystal", "method": {"name": "r²SCAN+rVV10, with HSE06 for the gap that is marked so", "program": "dft", "known_error": "In our tests its exfoliation energies lay within the wide scatter of measurements for three crystals and 35% under the one measurement for a fourth, the gaps of 11 monolayers were on average a fifth narrower than tunnelling spectra give on a substrate (which itself narrows them), and the ionisation energies of three dichalcogenides were within 0.15 eV of the usual values on a substrate, so that with the narrow gaps their affinities came out 0.4 to 0.6 eV too large, while wide-gap BN's ionisation energy was 1.5 eV too small. Those tests were all without HSE06."}, "notes": ["X lies along the layer's a, and Y along its b.", "The layer's other figures leave out spin–orbit coupling.", "The layer was relaxed with about 14 Å of vacuum between its images, keeping its symmetry, and wasn't tested for distortions or unstable vibrations. Its cell is converged to about 0.3% by its stress, with any steps made between relaxations in fixed cells.", "The space group and the ground state are the bulk crystal's, as are the sizes of the errors in the later notes, though their warnings about the method hold for the layer too.", "The remaining notes are on the crystal's structure and ground state.", "r²SCAN+rVV10 puts Cu's and Ag's filled d levels too high, so such a compound's gap is typically 0.6 to 1.1 eV too narrow, and can close.", "With spin–orbit coupling a gap in r²SCAN+rVV10 is usually too narrow, so it needn't be nearer the real one than the gap without."], "caution": "Some of these results are doubtful; see the notes after them.", "values": {"exfoliation_energy_meV_per_Å2": 23.9, "exfoliation_energy_meV_per_atom": 114, "layer_band_gap_eV": 2.17, "layer_gap_is_direct": null, "layer_least_direct_gap_eV": 2.18, "layer_least_direct_gap_at": "S", "layer_band_gap_hse06_eV": 2.9, "layer_band_gap_with_spin_orbit_eV": 2.09, "layer_ionisation_energy_eV": 5.77, "layer_electron_affinity_eV": 3.6, "layer_magnetic_order": "none", "layer_thickness_between_outermost_nuclei_Å": 2.63, "layer_strain_when_freed_percent": {"least": -2.2, "greatest": 0.2}, "layer_spacing_in_the_crystal_Å": 4.48, "shortest_contact_between_layers_Å": 3.41}, "structure": {"free_layer": {"layer_group_in_its_standard_setting": "p222", "cell": {"a": 5.893, "b": 6.363, "gamma": 90.0}, "columns": ["element", "x", "y", "height_Å"], "atoms": [["Ag", 0.0, 0.0, 0.0], ["Au", 0.5, 0.2507, 0.0], ["Au", 0.5, 0.7493, 0.0], ["P", 0.0, 0.5, 0.0], ["S", 0.1838, 0.312, -1.315], ["S", 0.8162, 0.688, -1.315], ["S", 0.1838, 0.688, 1.315], ["S", 0.8162, 0.312, 1.315]], "relaxed_in": "r²SCAN+rVV10"}, "bulk_crystal": {"cell": {"a": 6.026, "b": 6.352, "c": 8.967}, "sites": [["Ag", "2a", 0, 0, 0], ["Au", "4h", 0.5, 0.2561, 0], ["P", "2d", 0, 0.5, 0], ["S", "8k", 0.1847, 0.3118, 0.8558]], "relaxed_in": "r²SCAN+rVV10", "starting_structure": "a calculated one from the Alexandria database"}}, "ground_state": {"method": "r²SCAN+rVV10", "program": "dft", "energy_above_hull_meV_per_atom": 40, "magnetic_order": "none"}, "notes_on_the_results": {"notes": ["The layer's gap comes out indirect, with its valence top at Y and its conduction bottom at S, but by under 0.1 eV, too little for the method to settle.", "In HSE06, by the DFT code, at the same positions and without spin–orbit coupling, the layer's gap is 2.90 eV, direct or nearly so. The crystal's gap in HSE06 is 2.01 eV.", "In the DFT code's r²SCAN+rVV10, the layer's gap is 2.09 eV with spin–orbit coupling and 2.17 eV without.", "The shortest contact between the crystal's layers is Au–S, which may be partly a chemical bond, unlike those in the van der Waals crystals of our tests."]}, "run_times": {"this_property": ["r²SCAN+rVV10 single point, 11 runs (8 atoms): from 11 s (96 k-points) to 21 s (12 k-points, cell with vacuum) on 4 vCPUs (AMD EPYC), summing to 2.9 min.", "r²SCAN+rVV10 relaxation in a fixed cell, 5 runs (8 atoms, 16 k-points, cell with vacuum): from 23 s (4 steps) to 30 s (5 steps) on 4 vCPUs (AMD EPYC), summing to 2.3 min.", "r²SCAN+rVV10 single point with band energies, 4 runs (8 atoms, 16 k-points, cell with vacuum): from 14 s (bands at 31 k-points) to 18 s (bands at 48 k-points) on 16 vCPUs (AMD EPYC), summing to 64 s.", "HSE06 single point with band energies (8 atoms, 18 k-points, bands at 3 k-points): 24 s on 32 vCPUs (AMD EPYC).", "HSE06 single point with band energies (8 atoms, 108 k-points, bands at 4 k-points): 55 s on 16 vCPUs (AMD EPYC).", "r²SCAN+rVV10+SOC single point with band energies (8 atoms, 12 k-points, bands at 13 k-points, cell with vacuum): 22 s on 16 vCPUs (AMD EPYC).", "Together these used 71 vCPU-minutes."]}}